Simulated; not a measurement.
{"formula": "BaSe", "space_group": "Pm-3m", "property": "surface energy and band edges", "of": {"face": "(2 1 1)", "termination": "half a plane of BaSe, with BaSe at 1.61 Å beneath it as cut"}, "method": {"name": "r²SCAN+rVV10 on a slab, with HSE06 for the band edges that are marked so", "program": "dft", "known_error": "In our tests on ten faces, ionisation energies were on average 0.4 eV off in HSE06 and 0.8 in r²SCAN, and up to 1.1 and 1.7 too low (MgO), and seven faces' affinities 0.3 and 0.4 eV off on average, and up to 0.9 and 1.2; the surface energy is untested."}, "notes": ["The cut leaves half of one plane on each side, and a face that ends in a whole plane can have very different values.", "The cut breaks 20.9 Ba–Se (3.42 Å) bonds per nm², for the two new faces together.", "The slab is bare and stoichiometric. A learned potential (PET-OMat) chose its cut and starting positions, from which r²SCAN+rVV10 relaxed it, with its middle held. A reconstruction may have been missed.", "The remaining notes are on the crystal's structure and ground state.", "A real form can lie above another if it is made at high pressure or temperature. DFT can also misrank two forms, as r²SCAN puts rutile above anatase, and hcp Co above bcc.", "The gap in r²SCAN+rVV10 is typically 20 to 30% too narrow, by our tests."], "caution": "Some of these results are doubtful; see the notes after them.", "structure": {"cell": {"a": 3.953}, "sites": [["Ba", "1a", 0, 0, 0], ["Se", "1b", 0.5, 0.5, 0.5]], "relaxed_in": "r²SCAN+rVV10", "starting_structure": "a calculated one from the Materials Project", "slab": {"atoms": 56, "thickness_A": 22.6, "surface_cell": {"a": 6.85, "b": 11.18, "gamma": 90.0}}}, "values": {"surface_energy_J_per_m2": 0.56, "ionisation_energy_eV": 4.06, "electron_affinity_eV": 2.47, "ionisation_energy_hse06_eV": 4.28, "electron_affinity_hse06_eV": 2.23, "gap_at_face_eV": 1.6, "tensile_surface_stress_averaged_over_directions_N_per_m": 1.8, "outer_atoms_move_out_from_slab_middle_A": {"Ba": 0.54, "Se": 0.58}}, "measured": ["Measured on BaSe (cubic, Fm-3m): electron affinity 0.95 eV (298 K).", "Measured on BaSe (cubic, Fm-3m): ionisation energy 4.7 eV (298 K, photoelectric threshold)."], "ground_state": {"method": "r²SCAN+rVV10", "program": "dft", "energy_above_hull_meV_per_atom": 154, "magnetic_order": "none"}, "notes_on_the_results": {"notes": ["Relaxing moves Ba atoms by up to 1.6 Å, so the values are of a face that has rearranged, and may no longer end as it was cut.", "Another cut of this face gives 0.59 J/m².", "The remaining notes are on the crystal's structure and ground state.", "The crystal lies 154 meV per atom above another structure of this formula, a measured one (COD 9008601) in space group Fm-3m."]}, "run_times": {"this_property": ["The learned potential PET-OMat, first guess at the structure, which DFT may not use (2 atoms): 8 s on 4 vCPUs (AMD EPYC).", "The learned potential PET-OMat, screening and relaxations of candidate slabs, 3 runs (at most 128 atoms): from 21 s (1 face) to 2.0 min (8 faces) on 16 vCPUs (AMD EPYC), summing to 2.7 min.", "r²SCAN+rVV10 relaxation in a fixed cell, 9 runs (cell with vacuum): from 8 s (16 atoms, 15 k-points, 2 steps) to 57 s (56 atoms, 6 k-points, 5 steps) on 16 vCPUs (AMD EPYC), summing to 4.8 min.", "r²SCAN+rVV10 relaxation in a fixed cell (12 atoms, 15 k-points, cell with vacuum, 4 steps): 19 s on 4 vCPUs (AMD EPYC).", "r²SCAN+rVV10 single point, 9 runs: from 6 s (2 atoms, 180 k-points) to 29 s (16 atoms, 24 k-points, cell with vacuum) on 4 vCPUs (AMD EPYC), summing to 2.2 min.", "r²SCAN+rVV10 single point, 10 runs (cell with vacuum): from 10 s (28 atoms, 12 k-points) to 51 s (56 atoms, 6 k-points) on 16 vCPUs (AMD EPYC), summing to 3.4 min.", "r²SCAN+rVV10 single point with band energies, 5 runs (cell with vacuum): from 25 s (16 atoms, 24 k-points, bands at 33 k-points) to 1.9 min (56 atoms, 6 k-points, bands at 14 k-points) on 16 vCPUs (AMD EPYC), summing to 5.0 min.", "r²SCAN+rVV10 single point with band energies, 2 runs (2 atoms, bands at 1 k-point): 4 s (108 k-points) and 5 s (128 k-points) on 4 vCPUs (AMD EPYC).", "HSE06 single point (2 atoms, 128 k-points): 6 s on 16 vCPUs (AMD EPYC).", "HSE06 single point, 5 runs (cell with vacuum): from 17 s (12 atoms, 12 k-points) to 2.1 min (40 atoms, 4 k-points) on 16 vCPUs (AMD EPYC), summing to 5.4 min.", "Together these used 5.9 vCPU-hours.", "These runs were for 5 cuts of its faces together."]}}